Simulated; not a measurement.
{"title": "Ligand's removal by adsorbed hydrogen, on bare Pt(111): first HNMe₂ dissociates at a bond to H; and in this step the two parts join again and leave", "sort": "ligand's removal by adsorbed hydrogen", "process": "Steps of this sort occur in the reducing step of a metal's deposition. These molecules and this surface are one of many combinations that were calculated for comparison, and need not be a working process.", "equation": "NMe₂* + H* → HNMe₂", "notation": "A star marks what is bound to the surface.", "surface": "bare Pt(111), carrying the product of HNMe₂ → NMe₂* + H*", "molecules": ["HNMe₂, dimethylamine"], "series": [{"series": "on several surfaces: first HNMe₂ dissociates at a bond to H; and in this step the two parts join again and leave", "what_changes": "the surface", "here": "bare Pt(111)"}, {"series": "on bare Pt(111): first HL dissociates at a bond to H; and in this step the two parts join again and leave", "what_changes": "the ligand L", "here": "NMe₂"}], "method": {"slab": "The slab was cut from the bulk crystal, with 4 atomic layers. The lowest 2 are held at the bulk's places. The cell has r²SCAN+rVV10's own lattice constants. For this record DFT relaxed all but the 32 held atoms of the slab's 74 (Pt₆₄C₂H₇N), in a periodic cell of 11.10 by 11.10 Å at 120° (1.07 nm²) that is 22.5 Å high.", "dft": "Plane-wave PAW DFT in our DFT code, with a cutoff of 570 eV (around which the plane waves fade out), a 3×3 mesh of k-points centred on Γ, Gaussian smearing of 0.2 eV and a dipole correction. Each gas is one molecule in a box, at the same cutoff. Structures were converged on r²SCAN+rVV10's own forces, to 0.03 eV/Å unless a doubt says otherwise, by our optimiser, in which a learned potential only chooses the next point. Each energy is then a single point with a search for lower electronic states, magnetic ones included. The values in rev-vdW-DF2 and RPBE are such single points on r²SCAN+rVV10's structures, and not those methods' own minima or saddles. RPBE has no dispersion term, so can put a state that dispersion binds, as it does a large adsorbed molecule, far too high.", "search": "Paths were searched with the potential PET-MAD (PET-MAD-S 1.6, learned from r²SCAN without spin), with D3(BJ) added. From 1 choice of reacting atoms it relaxed 189 poses with the bonds half made, tried to climb from 1 of them to saddles, and drove the bonds from 20 other starts, and found 21 paths, repeats included. A second learned potential made 118 further searches for saddles. 6 of the lowest paths were then tried in DFT. The record gives one that runs downhill from the gas if there is one, and otherwise the lowest, preferring those without side reactions. Each saddle has a negative curvature in DFT, and was followed down on both sides. A lower path, or another reaction altogether, may exist.", "zero_point_terms": "They are harmonic, from the vibrations of 15 atoms at and around the reacting bonds, with all the others held. Each is for r²SCAN+rVV10's own states, and needn't suit a method whose value is between others.", "warnings": "The optimiser's points go through the program's interface for dynamics, which can warn of a trajectory's energy whenever the search jumps to an unrelated structure. A real change of electronic state at a given structure shows against its single point, and is then listed as a doubt."}, "known_errors": ["Too few measurements were found to check this sort of step. Against the barrier to H₂'s desorption from Cu(111), derived from experiments, r²SCAN+rVV10 was 0.10 eV too high (11% of its size). On the same structures the error was 0.01 eV (1%) in rev-vdW-DF2, 0.01 eV (1%) in RPBE.", "In 97 random steps of this kind, searched with one potential, a second search with twice the tries found a path more than 0.1 eV lower, or one with no barrier, in 16, where barriers averaged 0.9 eV. Three slower ones hadn't ended, and neither search can find a mechanism that wasn't among its routes.", "On our structures, mostly of non-metals, VASP's single points repeated 133 of r²SCAN+rVV10's barriers to 0.008 eV on average (1% of their mean size), and 159 reaction energies to 0.012 eV (1%). A finer k-mesh moved such values by under 0.01 eV on average (under 1%), and by 0.17 eV at most.", "Energies are electronic ones, extrapolated to no smearing, with no zero-point, thermal or entropy terms and no spin–orbit coupling. They hold for this slab and coverage, and the slab's size wasn't varied for this case."], "doubts": ["Some of these results are doubtful; see the notes after them."], "reacting_bonds": {"site_and_mechanism": "from neighbouring sites", "bonds_to_form": ["H71–N66"], "bonds_free_to_break_or_stay": ["H71–Pt49", "H71–Pt61", "H71–Pt64", "N66–Pt56", "N66–Pt60"]}, "outcome": "One saddle was found on the path. The path's largest rise is from the path's end to the products apart.", "values": [{"quantity": "barrier", "definition": "The energy of the saddle less that of the surface before the step. The path itself starts 0.35 eV above the latter, and no barrier between those two was calculated.", "eV": {"r²SCAN+rVV10": 0.62, "rev-vdW-DF2": 0.49, "RPBE": 0.33}, "agreement": "The slab's 2 methods with dispersion span 0.13 eV, or 21% of r²SCAN+rVV10's value.", "zero_point_term_to_add_eV": {"r²SCAN+rVV10": -0.01}}, {"quantity": "reverse barrier", "definition": "The energy of the saddle less that of the path's end.", "eV": {"r²SCAN+rVV10": 1.27, "rev-vdW-DF2": 1.2, "RPBE": 1.25}, "agreement": "The slab's 2 methods with dispersion span 0.07 eV, or 6% of r²SCAN+rVV10's value.", "zero_point_term_to_add_eV": {"r²SCAN+rVV10": -0.26}}, {"quantity": "largest rise", "definition": "Each method's own largest rise from one state to a later one, between the reactants and the products, among the states that it calculated. In r²SCAN+rVV10 it's from the path's end to the products apart.", "eV": {"r²SCAN+rVV10": 1.7, "rev-vdW-DF2": 1.44, "RPBE": 0.43}, "agreement": "The slab's 2 methods with dispersion span 0.26 eV, or 15% of r²SCAN+rVV10's value.", "zero_point_term_to_add_eV": {"r²SCAN+rVV10": -0.08}}, {"quantity": "reaction energy", "definition": "The energy of the products apart less that of the surface before the step. It's negative where the step releases energy. The surface after was relaxed from this path's end, and may not be in its lowest form.", "eV": {"r²SCAN+rVV10": 1.05, "rev-vdW-DF2": 0.73, "RPBE": -0.49}, "agreement": "The slab's 2 methods with dispersion agree on the sign, and span 0.32 eV, or 30% of r²SCAN+rVV10's value. RPBE, without dispersion, has the opposite sign to r²SCAN+rVV10.", "zero_point_term_to_add_eV": {"r²SCAN+rVV10": 0.16}}, {"quantity": "reaction energy before anything leaves", "definition": "The energy of the path's end less that of the surface before the step.", "eV": {"r²SCAN+rVV10": -0.65, "rev-vdW-DF2": -0.71, "RPBE": -0.92}, "agreement": "The slab's 2 methods with dispersion agree on the sign, and span 0.06 eV, or 9% of r²SCAN+rVV10's value. RPBE, without dispersion, has the same sign as r²SCAN+rVV10.", "zero_point_term_to_add_eV": {"r²SCAN+rVV10": 0.25}}, {"quantity": "desorption energy of what leaves", "definition": "The energy of the products apart less that of the path's end. It includes the surface's relaxation afterwards, and no barrier to it was searched for.", "eV": {"r²SCAN+rVV10": 1.7, "rev-vdW-DF2": 1.44, "RPBE": 0.43}, "agreement": "The slab's 2 methods with dispersion agree on the sign, and span 0.26 eV, or 15% of r²SCAN+rVV10's value. RPBE, without dispersion, has the same sign as r²SCAN+rVV10.", "zero_point_term_to_add_eV": {"r²SCAN+rVV10": -0.08}}], "rate_constants": {"about": "log₁₀ of rates in s⁻¹ over one saddle at one site, by harmonic transition-state theory. Each takes its method's energies, and r²SCAN+rVV10's quantum vibrations of the atoms that the zero-point terms cover, with those under 50 cm⁻¹ raised to that. The spread is that of the methods with dispersion. It isn't the whole error, since tunnelling, other paths, anharmonic motion and the other atoms' entropy are left out. None is given where a barrier is too low for the theory, or from a molecule that the method binds by under 3kT. They haven't been checked against measurements, and aren't rates of growth or etching.", "tables": [{"of": "From the surface before the step over the saddle. The products lie above this saddle, so the whole step can be far slower.", "rates": [{"celsius": 100, "log10_per_second": {"r²SCAN+rVV10": 5.1, "rev-vdW-DF2": 6.9, "RPBE": 9.0}, "spread_in_decades": 1.8}, {"celsius": 200, "log10_per_second": {"r²SCAN+rVV10": 6.9, "rev-vdW-DF2": 8.3, "RPBE": 10.0}, "spread_in_decades": 1.4}, {"celsius": 300, "log10_per_second": {"r²SCAN+rVV10": 8.1, "rev-vdW-DF2": 9.3, "RPBE": 10.7}, "spread_in_decades": 1.2}, {"celsius": 400, "log10_per_second": {"r²SCAN+rVV10": 8.9, "rev-vdW-DF2": 10.0, "RPBE": 11.1}, "spread_in_decades": 1.1}]}, {"of": "Backwards from the path's end over the saddle. The molecule can desorb instead, so this doesn't rank gases by how readily they react.", "rates": [{"celsius": 100, "log10_per_second": {"r²SCAN+rVV10": -0.8, "rev-vdW-DF2": 0.1, "RPBE": -0.6}, "spread_in_decades": 0.9}, {"celsius": 200, "log10_per_second": {"r²SCAN+rVV10": 2.2, "rev-vdW-DF2": 2.9, "RPBE": 2.3}, "spread_in_decades": 0.7}, {"celsius": 300, "log10_per_second": {"r²SCAN+rVV10": 4.1, "rev-vdW-DF2": 4.7, "RPBE": 4.3}, "spread_in_decades": 0.6}, {"celsius": 400, "log10_per_second": {"r²SCAN+rVV10": 5.5, "rev-vdW-DF2": 6.0, "RPBE": 5.7}, "spread_in_decades": 0.5}]}]}, "notes": ["A separate search over sites and conformers found no product of this equation alone that lies more than 0.05 eV below this path's."], "states": {"about": "All of these are r²SCAN+rVV10's, unless a key names another method. An atom's number is its place in the cell, and a bonded neighbour is any atom within about 1.3 times the sum of the covalent radii, which at a saddle can be a mere contact. Energies count from the surface before the step, with any arriving gas far away. An imaginary wavenumber is from DFT's curvature along a direction that the optimiser's model gave, so its size is a lower limit. Where a molecule has no bound empty level, its LUMO is a state of its box. A d band's centre is taken from 10 eV below the Fermi level to 5 eV above. The dipole is the whole cell's, and is positive where its positive end is on top.", "in_order": [{"state": "the surface before the step", "is": "a minimum", "energy_eV": 0.0, "lengths_Å": {"H71–N66": 4.56, "H71–Pt49": 1.84, "H71–Pt61": 1.85, "H71–Pt64": 1.85, "N66–Pt56": 2.1, "N66–Pt60": 2.1}, "bonded_neighbours_Å": {"Pt49": "H71 1.84, 9 Pt at 2.73 to 2.85", "Pt56": "N66 2.10, 9 Pt at 2.75 to 2.95", "Pt60": "N66 2.10, 9 Pt at 2.75 to 2.93", "Pt61": "H71 1.85, 9 Pt at 2.74 to 2.87", "Pt64": "H71 1.85, 9 Pt at 2.73 to 2.87", "N66": "C67 1.47, C65 1.47, Pt56 2.10, Pt60 2.10", "H71": "Pt49 1.84, Pt61 1.85, Pt64 1.85"}, "bader_charges_e": {"Pt49": -0.03, "Pt56": 0.14, "Pt60": 0.14, "Pt61": -0.03, "Pt64": -0.03, "N66": -0.92, "H71": -0.06}, "work_function_eV": 4.77, "d_band_centres_from_the_fermi_level_eV": {"Pt49": -2.57, "Pt56": -2.79, "Pt60": -2.76, "Pt61": -2.58, "Pt64": -2.58}, "dipole_e_Å": 0.61}, {"state": "the path's start", "is": "a minimum", "energy_eV": 0.35, "lengths_Å": {"H71–N66": 3.08, "H71–Pt49": 3.22, "H71–Pt61": 1.54, "H71–Pt64": 3.33, "N66–Pt56": 3.54, "N66–Pt60": 1.97}}, {"state": "the saddle", "is": "a saddle", "energy_eV": 0.62, "lengths_Å": {"H71–N66": 1.86, "H71–Pt49": 3.54, "H71–Pt61": 1.59, "H71–Pt64": 3.03, "N66–Pt56": 3.71, "N66–Pt60": 2.02}, "angles_deg": {"Pt49–H71–N66": 132, "Pt61–H71–N66": 132, "Pt64–H71–N66": 86, "Pt56–N66–H71": 105, "Pt60–N66–H71": 83}, "imaginary_wavenumber_per_cm": 450, "bonded_neighbours_Å": {"Pt49": "9 Pt at 2.77 to 2.79", "Pt56": "9 Pt at 2.74 to 2.81", "Pt60": "N66 2.02, 9 Pt at 2.77 to 2.91", "Pt61": "H71 1.59, 9 Pt at 2.77 to 2.86", "Pt64": "9 Pt at 2.74 to 2.82", "N66": "C67 1.45, C65 1.45, Pt60 2.02", "H71": "Pt61 1.59"}, "bader_charges_e": {"Pt49": -0.06, "Pt56": -0.06, "Pt60": 0.23, "Pt61": -0.08, "Pt64": -0.06, "N66": -0.93, "H71": 0.13}, "work_function_eV": 5.01, "dipole_e_Å": 0.47}, {"state": "the path's end", "is": "a minimum", "energy_eV": -0.65, "lengths_Å": {"H71–N66": 1.02, "H71–Pt49": 4.48, "H71–Pt61": 2.84, "H71–Pt64": 3.38, "N66–Pt56": 3.69, "N66–Pt60": 2.13}, "bonded_neighbours_Å": {"Pt49": "9 Pt at 2.76 to 2.79", "Pt56": "9 Pt at 2.75 to 2.81", "Pt60": "N66 2.13, 9 Pt at 2.80 to 2.88", "Pt61": "9 Pt at 2.75 to 2.82", "Pt64": "9 Pt at 2.75 to 2.81", "N66": "H71 1.02, C65 1.48, C67 1.48, Pt60 2.13", "H71": "N66 1.02"}, "bader_charges_e": {"Pt49": -0.07, "Pt56": -0.07, "Pt60": 0.14, "Pt61": -0.11, "Pt64": -0.09, "N66": -0.98, "H71": 0.4}, "work_function_eV": 4.53, "dipole_e_Å": 0.75}, {"state": "the surface after the step", "is": "a minimum", "bonded_neighbours_Å": {"Pt49": "9 Pt at 2.78 to 2.79", "Pt56": "9 Pt at 2.77 to 2.79", "Pt60": "9 Pt at 2.77 to 2.79", "Pt61": "9 Pt at 2.78 to 2.79", "Pt64": "9 Pt at 2.78 to 2.79"}, "bader_charges_e": {"Pt49": -0.05, "Pt56": -0.05, "Pt60": -0.05, "Pt61": -0.05, "Pt64": -0.05}, "work_function_eV": 5.82, "dipole_e_Å": 0.0}, {"state": "the leaving gas", "is": "a molecule of C₂H₇N", "lengths_Å": {"H71–N66": 1.01}, "bonded_neighbours_Å": {"N66": "H71 1.01, C65 1.45, C67 1.45", "H71": "N66 1.01"}, "bader_charges_e": {"N66": -1.03, "H71": 0.34}, "homo_lumo_gap_eV": {"r²SCAN+rVV10": 5.14}}]}, "structures": {"about": "Positions in Å of the reacting groups and the atoms that hold them, with the vacuum along +z. The slab is periodic in its plane, so two bonded atoms may be printed a cell apart. The minima and saddles are r²SCAN+rVV10's.", "the path's start": "Pt49 11.10 6.39 12.79; Pt56 4.12 3.99 12.76; Pt60 6.92 3.92 12.98; Pt61 8.32 6.42 12.91; Pt64 9.73 3.99 12.76; C65 5.70 3.32 15.56; N66 6.90 3.83 14.95; C67 8.09 3.33 15.58; H68 4.82 3.88 15.23; H69 5.54 2.25 15.30; H70 5.79 3.40 16.65; H71 8.34 6.50 14.45; H72 8.26 2.26 15.34; H73 8.00 3.43 16.67; H74 8.97 3.88 15.23", "the saddle": "Pt49 11.09 6.39 12.79; Pt56 4.12 3.98 12.78; Pt60 6.92 3.96 12.97; Pt61 8.31 6.40 12.91; Pt64 9.73 3.98 12.75; C65 5.88 4.54 15.67; N66 7.11 4.29 14.95; C67 8.00 3.41 15.66; H68 5.31 5.35 15.20; H69 5.24 3.64 15.71; H70 6.12 4.83 16.70; H71 7.97 5.84 14.36; H72 7.63 2.37 15.68; H73 8.10 3.76 16.69; H74 8.99 3.41 15.19", "the path's end": "Pt49 11.10 6.40 12.79; Pt56 4.12 3.99 12.77; Pt60 6.93 3.98 12.93; Pt61 8.33 6.42 12.79; Pt64 9.73 4.00 12.78; C65 5.71 4.31 15.72; N66 7.02 4.15 15.05; C67 7.82 3.10 15.72; H68 5.20 5.17 15.29; H69 5.12 3.42 15.55; H70 5.87 4.47 16.79; H71 7.53 5.03 15.13; H72 7.34 2.13 15.55; H73 7.86 3.30 16.79; H74 8.82 3.08 15.30"}, "notes_on_the_results": {"doubts": ["The program warned of the electronic state or energy of the surface before the step (unconfirmed nonmagnetic state).", "The single point of the path's start has a force of 0.34 eV/Å, where the run that made its structure had 0.02. That run had no spin, and the single point has moments.", "The program warned of the electronic state or energy of the saddle (unconfirmed nonmagnetic state).", "The program warned of the electronic state or energy of the path's end (unconfirmed nonmagnetic state).", "The program warned of the electronic state or energy of the surface after the step (unconfirmed nonmagnetic state)."]}, "run_times": ["search for the lowest product with the learned potential PET-MAD and D3(BJ), 2 runs (74 atoms): 137 to 322 s each on 16 vCPUs (AMD EPYC, Intel Xeon).", "first guesses at the step's saddles with the learned potential PET-MAD and D3(BJ), 2 runs (74 atoms): 297 to 474 s each on 16 vCPUs (AMD EPYC).", "relaxations with a learned potential, and not DFT, 2 runs (64 to 74 atoms): 4 to 37 s each on one shared H100.", "checks of the proposed structures with the learned potential PET-MAD and D3(BJ), 3 runs (74 atoms): 34 to 256 s each on 8 vCPUs (AMD EPYC, Intel Xeon).", "r²SCAN+rVV10 relaxation in our DFT code, with the learned potential PET-MAD choosing the steps, 7 runs (64 to 74 atoms): 117 to 368 s each on 16 vCPUs (AMD EPYC, Intel Xeon).", "r²SCAN+rVV10 single point in our DFT code, with a search for lower electronic states, 10 runs (64 to 74 atoms): 1,247 to 3,155 s each on 16 vCPUs (AMD EPYC, AMD EPYC 9755, Intel Xeon, Intel Xeon 6975P-C).", "r²SCAN+rVV10 relaxation of a molecule in our DFT code, with the learned potential PET-MAD choosing the steps, 3 runs (10 atoms): 21 to 24 s each on 8 vCPUs (AMD EPYC).", "r²SCAN+rVV10 single point of a molecule in our DFT code, with a search for lower electronic states, 3 runs (10 atoms): 21 to 23 s each on 8 vCPUs (AMD EPYC).", "search for the step's paths with the learned potential PET-MAD and D3(BJ) (74 atoms): 2,215 s on 16 vCPUs (Intel Xeon).", "searches for saddles and their ends with a learned potential, and not DFT, 3 runs (74 atoms): 2 to 287 s each on one shared H100.", "turning groups about their bonds, with no energies: 3 s on 4 vCPUs (AMD EPYC).", "r²SCAN+rVV10 search for saddles and their ends in our DFT code, with the learned potential PET-MAD choosing the steps (74 atoms): 7,433 s on 16 vCPUs (Intel Xeon).", "rev-vdW-DF2 single point of a molecule in our DFT code, with a search for lower electronic states (10 atoms): 20 s on 8 vCPUs (AMD EPYC).", "RPBE single point of a molecule in our DFT code, with a search for lower electronic states (10 atoms): 13 s on 8 vCPUs (AMD EPYC).", "rev-vdW-DF2 single point in our DFT code, with a search for lower electronic states (74 atoms): 378 s on 16 vCPUs (AMD EPYC).", "RPBE single point in our DFT code, with a search for lower electronic states (74 atoms): 448 s on 16 vCPUs (AMD EPYC).", "rev-vdW-DF2 single points on 3 structures in our DFT code, with a search for lower electronic states (74 atoms): 1,162 s on 16 vCPUs (AMD EPYC).", "RPBE single points on 3 structures in our DFT code, with a search for lower electronic states (74 atoms): 2,596 s on 16 vCPUs (Intel Xeon).", "r²SCAN+rVV10 force constants by finite differences in our DFT code, 4 runs (64 to 74 atoms): 1,094 to 3,848 s each on 16 vCPUs (AMD EPYC).", "r²SCAN+rVV10 force constants by finite differences in our DFT code (10 atoms): 166 s on 8 vCPUs (AMD EPYC)."]}